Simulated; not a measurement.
{"property": "adsorption energy", "adsorbate": "O", "adsorbate_name": "oxygen atom", "adsorbate_formula": "O", "surface": "a free sheet of graphene", "series": ["Adsorption of single atoms on a free sheet of graphene, changing the element", "Adsorption of OHx on a free sheet of graphene, changing the number of H", "Adsorption of O on layered materials, changing the material"], "definition": "The energy of the slab with one adsorbate, less those of the relaxed clean slab and the free adsorbate, so that a negative one means binding. It has no zero-point, thermal or spin–orbit term.", "method": "Plane-wave PAW DFT, with a dipole correction and Gaussian smearing of 0.2 eV, extrapolated to none. r²SCAN+rVV10 relaxed the slabs at a cutoff of 570 eV with a shifted 3×3 mesh. rev-vdW-DF2 and RPBE-D3 are self-consistent single points on those structures, at 510 eV. D3 is the dftd3 library's, with zero damping for RPBE. The free adsorbate is in a box, at Γ with 0.01 eV of smearing. The DFT code's cutoffs are the middle of a smooth edge, and its single points have its search for lower electronic states. The slab's runs have no spin, and that with the adsorbate was tested for a magnetic state.", "slab": "The sheet has the bulk crystal's lattice, and one atom is held so that it can't drift. Its cell has 50 C, and one adsorbate on one side, which is 0.77 per nm².", "search": "The learned potential PET-MAD with D3 and another learned potential proposed poses from 128 starts and 8 further moves. DFT took a few steps in 6 trials, and went on to relax 3. The search didn't look for reactions with the surface or for sites beneath it, which may lie lower. Starts were put in contact, so a barrier may lie between the gas and a structure here.", "known_errors": "Against 9 measured energies of hydrocarbons, N₂ and CO on graphite or graphene, r²SCAN+rVV10 passed our check. It missed them by 0.01 eV on average (3% of their mean), and changes between like cases by 0.02 eV (7%). The other methods' errors in the energies were 6% in rev-vdW-DF2 and 6% in RPBE-D3. None of those adsorbates was a radical or a reactive fragment, so this case counts as unchecked. In 76 adsorptions of molecules on silicon and, less often, its oxide and nitride, mostly weak ones, the mean differences from our values corrected to CCSD(T) were 8% (0.05 eV) for r²SCAN+rVV10, 10% for rev-vdW-DF2, 12% for ωB97M-V, 15% for RPBE-D3 and 17% for HSE06-D3. In 70 random cases, two searches that were at least as thorough as this one differed by over 0.05 eV in five (by up to 1.2 eV, or about 50%), and in a sixth only one of them found a minimum with the molecule whole. So a lower structure is missed in a few per cent or more. In 25 cases, 1.3 to 2 times the area moved the energy by 0.02 eV on average (1%), and 0.19 at most. In 27 cases on nine crystalline faces, a slab half as thick again moved it by 0.01 eV on average (1%) and 0.08 at most, but on rutile TiO₂(110) the thickness moved it by up to 0.3 eV (12%).", "adsorption_energy_eV": {"r²SCAN+rVV10": -1.77, "rev-vdW-DF2": -2.14, "RPBE-D3": -1.78}, "the_same_from_half_of_O2_eV": {"r²SCAN+rVV10": 1.06, "rev-vdW-DF2": 0.95, "RPBE-D3": 1.12}, "in_r²SCAN+rVV10": {"geometry": {"about": "A bond here is a distance within 0.4 Å of the sum of two covalent radii, or 0.3 Å with H.", "binding": "It is bonded to 2 C of the surface.", "bonds_to_the_surface": {"adsorbate O to surface C (which had bonds to 3 C)": {"ang": [1.45, 1.45], "bond_index_ICOBI": [0.84, 0.84]}}, "height_of_its_lowest_O_over_the_outermost_C_ang": 1.65, "largest_move_in_the_slab_but_for_H_ang": {"C": 0.38}, "shortest_distance_to_its_periodic_images_ang": 12.27}, "parts_of_the_energy_eV": {"straining_the_slab": 0.86, "joining_the_two_in_those_shapes": -2.63}, "rVV10's_term_within_the_whole_eV": -0.08, "bader_charges_e": {"net_on_the_adsorbate's_atoms": -0.87, "at_its_closest_bonds_before_and_after": {"surface C (which had bonds to 3 C)": [0.0, 0.37]}}, "work_function_clean_and_covered_eV": [4.27, 4.61], "moments_muB": {"free_adsorbate": 2.0, "clean_slab": 0.0, "slab_with_the_adsorbate": 0.0, "of_which_on_the_adsorbate_by_hirshfeld": 0.0}, "vibrations": {"about": "Harmonic and unscaled. The slab is fixed but for atoms bonded to the adsorbate (unless 6.5 or more times as heavy as their partner), so some modes are partly the slab's. The zero-point change is with all of it fixed. The adsorbed list has only modes with over 12% of their kinetic energy on the adsorbate. Modes against the surface are rough, and those under 100 cm⁻¹ aren't listed.", "rougher_modes_mostly_of_the_slab's_atom_that_also_stretch_the_bond": [{"per_cm": 940, "largest_share_of_one_C–O_bond's_stretching": 0.27, "share_of_kinetic_energy_on_the_adsorbate": 0.09}], "change_of_zero_point_energy_on_adsorption_eV": 0.1}, "structure": {"about": "In Å, from the slab's nearest atom, with z along the outward normal.", "cell_ang": [[12.274, 0.0, 0.0], [-6.137, 10.629, 0.0], [0.0, 0.0, 17.0]], "adsorbate": ["O 0.67 -0.38 1.22"], "nearest_atoms_of_the_slab": ["C 0.00 0.00 0.00", "C 1.31 -0.76 -0.02", "C 2.53 -0.01 -0.30", "C -1.23 -0.75 -0.26", "C 1.27 -2.19 -0.29", "C 0.03 1.43 -0.28", "C 2.50 1.39 -0.33", "C 1.26 2.11 -0.33", "C 0.05 -2.86 -0.32", "C -1.20 -2.14 -0.31", "C 3.73 -0.73 -0.44", "C 2.49 -2.87 -0.44", "C -2.42 -0.03 -0.38", "C -1.19 2.11 -0.41"]}}, "orbital_levels_from_the_vacuum_eV": {"about": "An empty level within 1.2 eV of the vacuum is left out.", "r²SCAN+rVV10": {"free_adsorbate": {"highest_filled": -7.89, "lowest_empty": -5.43}}}, "runs_below": "They are those on the slab with its adsorbate, and any that ran out of memory. The references' had like inputs, and are left out with their warnings. The first steps were stopped after six on purpose, which the DFT code can call a failure.", "run_times": ["relaxations with a learned potential, and not DFT (51 atoms): 4 s on one shared H100.", "search for poses with the learned potential PET-MAD-S 1.6.0 and D3 (51 atoms): 275 s on 16 vCPUs (AMD EPYC).", "r²SCAN+rVV10 first steps from several poses in the DFT code, 2 runs (51 atoms): 217 to 608 s each on 8 vCPUs (AMD EPYC).", "r²SCAN+rVV10 relaxation, 3 runs (51 atoms): 101 to 136 s each on 8 vCPUs (AMD EPYC).", "r²SCAN+rVV10 forces at displaced structures, for vibrations, in the DFT code, 2 runs (51 atoms): 609 to 694 s each on 8 vCPUs (AMD EPYC, Intel Xeon).", "r²SCAN+rVV10 single point (51 atoms): 275 s on 8 vCPUs (AMD EPYC).", "rev-vdW-DF2 and RPBE single points (51 atoms): 36 s on 8 vCPUs (AMD EPYC)."]}